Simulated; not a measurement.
{"formula": "Ti3NiRhIrGa3", "space_group": "P-6", "property": "electric field gradients and quadrupole couplings", "method": {"name": "r²SCAN", "program": "our DFT code", "known_error": "These runs use's own PAW data, which differ from the ground state's."}, "notes": ["The gradients are for atoms at rest. Vzz is the tensor's principal value of largest size. A coupling is the size of eQVzz/h, for the isotope's tabulated quadrupole moment Q (Stone, IAEA, INDC(NDS)-0833, 2021).", "Spin–orbit coupling is left out, which can move the gradients at and beside Ir. In our tests it moved some heavy elements' by next to nothing, and Bi's in Bi₂Se₃ by over half."], "caution": "Some of these results are doubtful; see the notes after them.", "values": {"sites": {"Ti": {"Vzz_1e21_V_per_m2": 2.64, "asymmetry": 0.52, "isotope": "49Ti", "quadrupole_coupling_size_MHz": 15.8, "highest_NQR_line_MHz": 3.29}, "Ni": {"Vzz_1e21_V_per_m2": 1.36, "asymmetry": 0.0, "isotope": "61Ni", "quadrupole_coupling_size_MHz": 5.32, "highest_NQR_line_MHz": 2.66}, "Rh": {"Vzz_1e21_V_per_m2": 11.0, "asymmetry": 0.0}, "Ir": {"Vzz_1e21_V_per_m2": 24.6, "asymmetry": 0.0, "Vzz_axis": "along c", "isotope": "191Ir", "quadrupole_coupling_size_MHz": 486, "highest_NQR_line_MHz": 243}, "Ga": {"Vzz_1e21_V_per_m2": 5.64, "asymmetry": 0.33, "isotope": "69Ga", "quadrupole_coupling_size_MHz": 23.3, "highest_NQR_line_MHz": 11.9}}}, "structure": {"cell": {"a": 7.082, "c": 3.002}, "sites": [["Ti", "3j", 0.3852, 0.0008, 0], ["Ni", "1a", 0, 0, 0], ["Rh", "1d", "1/3", "2/3", 0.5], ["Ir", "1f", "2/3", "1/3", 0.5], ["Ga", "3k", 0.0025, 0.7311, 0.5]], "relaxed_in": "r²SCAN", "starting_structure": "a calculated one from the Open Quantum Materials Database"}, "ground_state": {"method": "r²SCAN", "program": "our DFT code", "energy_above_hull_meV_per_atom": 0, "magnetic_order": "none"}, "notes_on_the_results": {"notes": ["By Löwdin's projections in our DFT code, Ir's d orbitals hold 7.96 electrons, and dxy + dx²−y² − (dxz + dyz)/2 − dz² is +0.09, with z along the axis of Vzz. These counts move charge from anions to cations, so they compare only between sites with like neighbours, and to about 0.03 electron. A positive imbalance makes Vzz more positive, but uneven p orbitals, which aren't counted, often outweigh it.", "The gradient at Ir is less sure than the known error says.", "The gradient at Ni is less sure than the known error says. In our repeats of gradients over 0.3 × 10²¹ V/m² that passed our other checks, our DFT code's and VASP's sizes differed by over a quarter at 17 of 48 sites of Ni, against 4% of the sites of most other elements.", "At Ti, Ni, Rh and Ga, a coarser mesh of k-points may change the gradient by up to a quarter, or by 0.04 × 10²¹ V/m² where it is small."]}, "run_times": {"this_property": ["Our DFT code, r²SCAN single point with electric field gradients (9 atoms, 3,888 k-points): 3.4 min on 4 vCPUs (Intel Xeon).", "Our DFT code, r²SCAN single point with electric field gradients on a coarser k-mesh as a check (9 atoms, 1,701 k-points): 1.7 min on 4 vCPUs (Intel Xeon).", "Our DFT code, r²SCAN single point (9 atoms, 784 k-points): 40 s on 4 vCPUs (AMD EPYC).", "Together these used 23 vCPU-minutes."]}}